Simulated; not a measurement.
{"formula": "Cs2PaSe3", "space_group": "Cmcm", "property": "refractive index and optical absorption", "method": {"name": "r²SCAN+rVV10 by independent particles, moved to HSE06's gap, without excitons, local fields, phonons or spin–orbit coupling", "program": "dft", "known_error": "We have no test on magnets, and in our tests on 54 other crystals with direct gaps over 1.2 eV, it missed the refractive index measured below the gap by 3% on average."}, "notes": ["Spin–orbit coupling, which is left out, splits a partly filled f shell, and may change the gap and this spectrum markedly.", "The onsets share the error of HSE06's gap. We have no test on such magnets, and in our tests on four magnetic dioxides of actinides HSE06 missed the measured gap by 0.3 eV on average.", "Coordinates of k are in the reciprocal axes of the conventional cell.", "The remaining notes are on the crystal's structure and ground state.", "Few compounds of Pa have been made, so a missing competing phase is likelier than usual.", "A partly filled 5f shell has several states in r²SCAN, and a calculation can end in one that is up to 0.1 eV per atom above the lowest, with another gap and another ranking of the magnetic orders.", "r²SCAN puts the filled 5f levels of protactinium too high and the empty ones too low, so the real gap may be much wider than r²SCAN's.", "With spin–orbit coupling a gap in r²SCAN+rVV10 is usually too narrow, so it needn't be nearer the real one than the gap without.", "r²SCAN+rVV10 can choose the wrong magnetic order, or give one to a crystal that really has none."], "caution": "Some of these results are doubtful; see the notes after them.", "values": {"refractive_index_at_long_wavelengths": 2.03, "electronic_permittivity": 4.11, "refractive_index_at_589_nm": 2.15, "refractive_index_at_589_nm_by_polarisation": {"along a": 2.05, "along b": 2.32, "along c": 2.05}, "birefringence_at_long_wavelengths": 0.099, "birefringence_at_589_nm": 0.271, "abbe_number": null, "onset_of_direct_absorption_at_1_per_μm_eV": 2.04, "onset_above_band_gap_eV": 0.0, "onset_of_direct_absorption_at_10_per_μm_eV": 4.04, "direct_absorption_at_589_nm_per_μm": 1.1, "efficiency_of_an_ideal_solar_cell_0.5_μm_thick_by_direct_absorption_percent": 15.0}, "structure": {"cell": {"a": 13.279, "b": 9.668, "c": 7.638}, "sites": [["Cs", "8g", 0.1555, 0.1642, 0.25], ["Pa", "4c", 0, 0.586, 0.25], ["Se", "4c", 0, 0.8603, 0.25], ["Se", "8e", 0.3569, 0, 0]], "relaxed_in": "r²SCAN+rVV10", "starting_structure": "a calculated one, made by putting other elements into a structure from the Materials Project or the Crystallography Open Database and relaxing it with the learned potential PET-OMat"}, "ground_state": {"method": "r²SCAN+rVV10", "program": "dft", "energy_above_hull_meV_per_atom": 73, "magnetic_order": "ferromagnetic", "kind_of_order_is_decided_in_this_method": false}, "notes_on_the_results": {"notes": ["Every transition is moved up by 1.50 eV, which makes the least direct gap 2.04 eV, as in HSE06. That is also its band gap.", "The transition across r²SCAN+rVV10's least direct gap, at the zone-boundary point k = (1, 0, 0), is forbidden or nearly so: its Kane energy 2|p|²/m is under 0.01 eV. The first transition at that point whose mean Kane energy is 1 eV or more lies 2.38 eV higher.", "Some polarisation reaches 1 per μm at 2.04 eV, and each has done so by 2.23 eV. But they don't all reach it at once until 3.87 eV. By axis, it is first reached at 2.23 eV along a, 2.11 eV along b and 2.04 eV along c.", "Up to 9 eV, the mean ε₂, smoothed by 0.1 eV, has peaks of 0.59 at 2.3 eV, 3.3 at 4.8 eV, 6.0 at 6.5 eV and 4.9 at 8.3 eV.", "Light of 589 nm lies above the direct gap, so the index there is the real part of a complex one, which we haven't tested and which can change fast with the wavelength. The mean index doesn't rise from 656 nm to 486, where it is 2.13 and 2.07, so it has no Abbe number.", "Sunlight (AM1.5G) offers 13.6 mA/cm² above the band gap of 2.04 eV, of which a film 500 nm thick on a mirror, with no reflection at its front, absorbs 9.4. With only the radiative loss of a perfect absorber with that gap, a film's efficiency would be 15.0%. That is as uncertain as the absorption near the edge.", "The shift exceeds the gap that it corrects, so the strength of the absorption near the edge is uncertain. Where that absorption is strong, the index is uncertain too, even at long wavelengths. In a magnet one shift for all transitions is crude, and those within an ion's own shell, which colour many such crystals, are missing. With Pa, spin–orbit coupling could lower the edge by anything from almost nothing to about 1.2 eV, and no value from this spectrum is corrected for that. If p, d or f levels of Pa form a band edge, spin–orbit coupling mixes them, which can brighten a weak or forbidden transition, though not one that parity forbids, and can shrink the spread between polarisations. r²SCAN+rVV10 misplaces the f levels of Pa, so the transitions from or to them are unreliable.", "The remaining notes are on the crystal's structure and ground state.", "The crystal lies 73 meV per atom above another structure of this formula, one built by analogy with a form of Cs₂ThSe₃, in space group C2/m.", "The ground state's moments on protactinium are the spins alone, without the orbital moments that spin–orbit coupling brings. The real moments on protactinium, and their order, may be quite different, or they may vanish.", "The magnetic order is undecided, since the lowest states are too close to rank with confidence."]}, "run_times": {"this_property": ["HSE06 single point with band energies (12 atoms, 3×3×3 k-mesh, bands at 5 k-points, spin-polarised): 11 min on 16 vCPUs (Intel Xeon).", "HSE06 single point with band energies (12 atoms, 3×3×3 k-mesh, bands at 5 k-points, spin-polarised): 6.4 min on 32 vCPUs (AMD EPYC).", "PBEsol+U single point, 2 runs (12 atoms, 8 k-points, spin-polarised): 32 to 39 s each on 4 vCPUs (Intel Xeon).", "PBEsol+U search for the lowest filling of the orbitals (12 atoms, 8 k-points, spin-polarised, light settings): 4.0 min on 4 vCPUs (Intel Xeon).", "r²SCAN+rVV10 single point with independent-particle optics, 2 runs (12 atoms, 96 k-points, spin-polarised): 90 s (1 k-point for the optics, 46 empty bands) and 13 min (106 empty bands, k·p interpolation between the k-points) on 16 vCPUs (Intel Xeon).", "Together these used 11 vCPU-hours."]}}